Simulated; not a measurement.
{"formula": "Li(O2)4", "space_group": "R-3m", "property": "Raman spectrum", "method": {"name": "harmonic modes at Γ, from force constants by displacements in r²SCAN+rVV10", "program": "The DFT code, with our own scripts for the modes and their symmetries", "known_error": "In our tests on 8 metals, half of 23 measured Raman lines were met within 2.1%, but three were 13 to 15% off."}, "notes": ["Only a few kinds of bond are examined in naming a mode's motion, so it may also stretch others.", "The lines' areas aren't calculated.", "The magnetic order has less symmetry than the atoms, and the modes are averaged over its domains, so any splitting that it causes is left out.", "Scattering by magnons is left out.", "The k-points can move a metal's low modes far: in our tests a denser mesh raised one by half in one metal, and made a large imaginary one real in another.", "The remaining notes are on the crystal's structure and ground state.", "r²SCAN+rVV10 can give a metal moments that are too large, or that the real one lacks, and can choose the wrong order."], "caution": "Some of these results are doubtful; see the notes after them.", "values": {"lines_allowed_by_symmetry": 7, "strongest_line_cm-1": null, "strongest_line_percent_of_area": null, "strongest_line_efficiency_1e-9_per_cm_per_sr": null, "total_efficiency_1e-9_per_cm_per_sr": null, "lines": [{"frequency_cm-1": 192, "symmetry": "Eg", "kinetic_energy_and_motion": "O 100%; turns O₂ groups"}, {"frequency_cm-1": 236, "symmetry": "Eg", "kinetic_energy_and_motion": "O 100%; turns O₂ groups"}, {"frequency_cm-1": 285, "symmetry": "Eg", "kinetic_energy_and_motion": "O 100%; turns O₂ groups"}, {"frequency_cm-1": 304, "symmetry": "A1g", "kinetic_energy_and_motion": "O 100%; turns O₂ groups"}, {"frequency_cm-1": 1288, "symmetry": "Eg", "kinetic_energy_and_motion": "O 100%; stretches O–O"}, {"frequency_cm-1": 1473, "symmetry": "A1g", "kinetic_energy_and_motion": "O 100%; stretches O–O"}, {"frequency_cm-1": 1575, "symmetry": "A1g", "kinetic_energy_and_motion": "O 100%; stretches O–O"}], "optical_modes_by_where_symmetry_allows_them": {"Raman": "3A1g + 4Eg", "infrared": "3A2u + 4Eu", "neither Raman nor infrared": "A1u + A2g"}}, "structure": {"cell": {"a": 5.662, "c": 11.28}, "sites": [["Li", "3a", 0, 0, 0], ["O", "6c", 0, 0, 0.4467], ["O", "18h", 0.1653, 0.8347, 0.7784]], "relaxed_in": "r²SCAN+rVV10", "starting_structure": "a calculated one from the Materials Project"}, "ground_state": {"method": "r²SCAN+rVV10", "program": "dft", "energy_above_hull_meV_per_atom": 43, "magnetic_order": "ferrimagnetic", "kind_of_order_is_decided_in_this_method": false}, "notes_on_the_results": {"notes": ["In r²SCAN+rVV10 the crystal has no gap, so any laser would be in resonance.", "A separate calculation of its harmonic spectrum, by frozen waves, found no imaginary mode at its own wavevectors.", "The remaining notes are on the crystal's structure and ground state.", "The crystal's relaxation began in space group P1 with 9 atoms in the primitive cell, and ended within 0.03 Å of the higher symmetry of space group R-3m.", "The crystal's strongest bonds, judged by their lengths, formed chains before its relaxation, and now form a three-dimensional network.", "Learned potentials relaxed some other structures of this formula and put them higher, and DFT didn't calculate them, so one may still be lower.", "The magnetic order is undecided, since the lowest states are too close to rank with confidence.", "The crystal's O₂ or O₃ groups have unpaired electrons, which r²SCAN+rVV10 spreads into a band. The superoxides of K, Rb and Cs are really insulators (Kováčik et al., 2012, arXiv:1206.1423), and this crystal may well be one too."]}, "run_times": {"this_property": ["r²SCAN+rVV10 finite-difference Γ-point phonons with their ground state (9 atoms, 891 k-points, spin-polarised): 94 min on 16 vCPUs (AMD EPYC)."]}}